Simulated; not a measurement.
{"formula": "LaYTe3", "space_group": "Cmcm", "property": "orbital make-up of the electronic states", "method": {"name": "r²SCAN+rVV10, with Löwdin's projections of the states", "program": "our DFT code", "known_error": "In our tests on 61 crystals, our DFT code and VASP agreed within 0.05 eV on a centre and 1 point on a share nine times in ten, but another choice of orbitals often changes a share by 10 to 60% of itself, and typically moves a centre by 0.1 eV, or by 0.3 for an early metal's d and 0.7 for a metal's p."}, "notes": ["Our DFT code projects the states on free atoms' orbitals, made orthogonal by Löwdin's method, and our own script averages over energy, so counts and shares are approximate.", "A shell's centre is the mean energy of the middle 80% of its filled states, over all its element's atoms, and its marks are the means around their 10% and 90% points. Its count includes its share of the bonds, so a formally empty shell has one too.", "Energies are from the valence-band top, and states are counted down to −12 eV, or −17 for La 5d, Y 4d, Te 5s and Te 5p. A shell may have gaps between its marks, so its centre is a mean and needn't be a level. Weight in a distant band can pull a mark far out, and the centre too.", "The shares of the highest filled and the lowest empty state are means over any states that are degenerate with them. Those within 0.3 eV can differ, since a flatter band nearby can outweigh that state.", "The rest of the states lies in shells that aren't named, such as most elements' outer s, or in no orbital, as between the atoms. Most metals' empty p shells aren't projected on, so their neighbours' counts and shares take in part of that weight.", "The d shells of La and Y are wide enough to take in part of the neighbours' states, so their weight in the filled states can be too high.", "The f shell of La is empty in the free atom, so its count is mixed in from other states, and its weight in the filled states depends much on the projection.", "r²SCAN puts the empty f levels of La too low, so their share of the lowest empty states can be too high.", "These states are calculated without spin–orbit coupling, which would split Te 5p, and could mix or swap the make-up of the band edges.", "The remaining notes are on the crystal's structure and ground state.", "With spin–orbit coupling a gap in r²SCAN+rVV10 is usually too narrow, so it needn't be nearer the real one than the gap without."], "caution": "The crystal's structure or ground state is in some doubt; see the notes after the results.", "values": {"filled_shells": {"La 5d": {"electrons_per_atom": 1.9, "centre_eV": null, "lower_mark_eV": null, "upper_mark_eV": -1.3}, "La 4f": {"electrons_per_atom": 0.2, "centre_eV": -1.7, "lower_mark_eV": -4.1, "upper_mark_eV": -0.8}, "Y 4d": {"electrons_per_atom": 1.9, "centre_eV": null, "lower_mark_eV": null, "upper_mark_eV": -1.3}, "Te 5s": {"electrons_per_atom": 1.7, "centre_eV": -10.76, "lower_mark_eV": -11.2, "upper_mark_eV": -10.4}, "Te 5p": {"electrons_per_atom": 4.6, "centre_eV": -2.37, "lower_mark_eV": -3.7, "upper_mark_eV": -1.1}}, "shares_within_0.3_eV_of_the_valence_band_top_percent": {"Te 5p": 89, "Y 4d": 4, "La 4f": 2, "La 5d": 1, "Te 5s": 1, "the rest": 2}, "shares_within_0.3_eV_of_the_conduction_band_bottom_percent": {"Y 4d": 44, "La 5d": 38, "Te 5p": 8, "La 4f": 5, "the rest": 5}, "shares_of_the_highest_filled_state_percent": {"Te 5p": 93, "La 5d": 2, "La 4f": 1, "Te 5s": 1, "the rest": 2}, "shares_of_the_lowest_empty_state_percent": {"Y 4d": 47, "La 5d": 38, "Te 5p": 6, "La 4f": 4, "Te 5s": 1, "the rest": 4}}, "structure": {"cell": {"a": 4.362, "b": 14.216, "c": 10.85}, "sites": [["La", "4c", 0, 0.25, 0.25], ["Y", "4a", 0, 0, 0], ["Te", "4c", 0, 0.9134, 0.25], ["Te", "8f", 0, 0.3549, 0.562]], "relaxed_in": "r²SCAN+rVV10", "starting_structure": "a calculated one from the Alexandria database"}, "ground_state": {"method": "r²SCAN+rVV10", "program": "our DFT code", "energy_above_hull_meV_per_atom": 5, "magnetic_order": "none"}, "notes_on_the_results": {"notes": ["Part of La 5d lies far down, among the s bands, which pull its lower mark down to −8.9 eV, and can pull its centre too, which comes out at −2.94 eV, so neither is given as a value.", "Part of Y 4d lies far down, among the s bands, which pull its lower mark down to −9.2 eV, and can pull its centre too, which comes out at −3.08 eV, so neither is given as a value.", "The remaining notes are on the crystal's structure and ground state.", "In r²SCAN+rVV10, a gap as narrow as this crystal's is often half the real one, or less."]}, "run_times": {"this_property": ["Our DFT code, r²SCAN+rVV10 single point with density of states (10 atoms, 147 k-points, 845-point k-mesh for the density of states): 26 s on 16 vCPUs (AMD EPYC)."]}}